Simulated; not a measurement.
{"formula": "NiPt", "space_group": "Pmc2_1", "property": "relaxed structure and formation energy", "method": {"name": "r²SCAN", "program": "dft", "known_error": "On magnetic metals in our tests, it missed measured formation enthalpies by 0.08 eV per atom and volumes by 2% on average. Its competing phases and elements may have used any of our builds. Put on one zero, their energies agreed within 0.13 meV per atom in nine of ten, but about one magnetic run in fifty ended in another state."}, "notes": ["A learned potential took the relaxation's first steps, and DFT finished it. No distortion of lower symmetry was looked for, except any that an order of spins or orbitals brings, so the crystal may be unstable against one.", "The values with spin–orbit coupling rest on a further run, with no atom moved and the spins started along c. All the others leave it out.", "The hull is built from a list of measured and predicted phases of these elements, in the same method. Most of those were relaxed by a learned potential and then loosely by DFT, which in a few left the potential's cell as it was.", "In our tests the cohesive energies of 22 transition metals missed by 0.4 eV per atom on average, and a compound carries its elements' errors in proportion.", "The states at the Fermi level are averaged over about 0.1 eV.", "A label such as Ni1 counts that element's sites, in the structure's order.", "The formation energy is relative to ferromagnetic fcc Ni and fcc Pt.", "r²SCAN can give a metal moments that are too large, or that the real one lacks, and can choose the wrong order."], "structure": {"cell": {"a": 3.774, "b": 7.939, "c": 5.287}, "sites": [["Ni", "2a", 0, 0.0064, 0], ["Ni", "2a", 0, 0.3253, 0.0188], ["Ni", "2b", 0.5, 0.1617, 0.7645], ["Pt", "2a", 0, 0.3185, 0.5274], ["Pt", "2b", 0.5, 0.1535, 0.2519], ["Pt", "2b", 0.5, 0.4924, 0.7814]], "relaxed_in": "r²SCAN", "before_relaxation": {"source": "a calculated one from the Alexandria database", "space_group": "Pmc2_1", "cell": {"a": 3.775, "b": 7.992, "c": 5.369}, "sites": [["Ni", "2a", 0, 0.0054, 0], ["Ni", "2a", 0, 0.3252, 0.013], ["Ni", "2b", 0.5, 0.1633, 0.7628], ["Pt", "2a", 0, 0.3204, 0.5207], ["Pt", "2b", 0.5, 0.1532, 0.2495], ["Pt", "2b", 0.5, 0.4961, 0.77]]}}, "values": {"formation_energy_eV_per_atom": -0.093, "energy_above_hull_meV_per_atom": 39, "cohesive_energy_eV_per_atom": 5.26, "band_gap_eV": 0.0, "states_at_fermi_level_per_eV_per_atom": 0.99, "unenhanced_sommerfeld_coefficient_mJ_per_K2_per_mol_of_atoms": 2.34, "density_g_per_cm3": 15.96, "volume_Å3_per_atom": 13.2, "magnetic_order": "ferromagnetic", "kind_of_order_is_decided_in_this_method": true, "net_moment_μB_per_formula_unit": 1.28, "formation_energy_with_spin_orbit_eV_per_atom": -0.084, "band_gap_with_spin_orbit_eV": 0.0, "states_at_fermi_level_with_spin_orbit_per_eV_per_atom": 1.09, "dimensions_of_bonding": 3, "is_polar": true, "nearest_neighbours_Å": {"Ni–Pt": 2.5, "Ni–Ni": 2.53}, "neighbours": {"Ni1": "7 Ni at 2.53 to 2.70 Å and 5 Pt (1 at 2.58, 2 at 2.59 and 2 at 2.63 Å) [cuboctahedron]", "Ni2": "3 Ni (1 at 2.53 and 2 at 2.66 Å) and 9 Pt at 2.60 to 2.83 Å [cuboctahedron]", "Ni3": "6 Pt at 2.50 to 2.71 Å and 6 Ni (2 at 2.58, 2 at 2.66 and 2 at 2.70 Å) [cuboctahedron]", "Pt1": "6 Ni at 2.58 to 2.83 Å and 6 Pt (2 at 2.70, 2 at 2.72 and 2 at 2.74 Å) [cuboctahedron]", "Pt2": "9 Ni at 2.50 to 2.71 Å and 3 Pt (2 at 2.72 and 1 at 2.82 Å) [cuboctahedron]", "Pt3": "5 Ni (3 at 2.63 and 2 at 2.75 Å) and 7 Pt at 2.65 to 2.82 Å [cuboctahedron]"}, "lowest_mixture_of_other_formulas": [{"formula": "Ni4Pt3", "space_group": "Immm", "share_of_atoms": 0.636, "formation_energy_eV_per_atom": -0.113, "structure_is_from": "Alexandria"}, {"formula": "Ni3Pt5", "space_group": "P4/mmm", "share_of_atoms": 0.364, "formation_energy_eV_per_atom": -0.125, "structure_is_from": "Alexandria"}], "energy_above_that_mixture_meV_per_atom": 25}, "measured": ["Measured on Pt0.5Ni0.5 (alloy, disordered fcc, Fm-3m): Sommerfeld coefficient 12.81 mJ/(K²·mol of atoms) (polycrystal, disordered, low-temperature specific heat).", "Measured on Pt0.5Ni0.5 (alloy, disordered fcc, Fm-3m): band gap 0 eV (a metal, no gap).", "Measured on NiPt (P4/mmm): formation enthalpy -19 kJ/mol (298 K, calorimetry).", "Measured on NiPt (P4/mmm): formation enthalpy -19 kJ/mol, or -0.096 eV/atom (298 K, calorimetry).", "Measured on Ni0.5Pt0.5 (alloy, Fm-3m): saturation moment per atom 0.22 μB (average moment per atom).", "Measured on NiPt (disordered, Fm-3m): saturation moment per atom 0.25 μB (disordered, vibrating sample magnetometer)."], "notes_on_the_results": {"notes": ["The crystal lies 39 meV per atom above another structure of this formula, one from the Materials Project in space group P4/mmm. That structure has a formation energy of −0.132 eV per atom and 13.1 Å³ per atom, and is listed with 2 atoms in its primitive cell. On its own mesh of k-points, that structure's gap is zero in r²SCAN. The Materials Project or the COD lists a sample in that space group."]}, "run_times": {"relaxation_and_ground_state": ["The learned potential PET-OMat, first guess at the structure, which DFT may not use (12 atoms): 8 s on 4 vCPUs (AMD EPYC).", "r²SCAN single point, 2 runs (12 atoms): 26 s (288 k-points, light settings) and 28 s (60 k-points, spin-polarised) on 4 vCPUs (AMD EPYC).", "r²SCAN single point, 37 runs (spin-polarised): from 21 s (12 atoms, 288 k-points, light settings) to 3.3 min (48 atoms, 72 k-points, light settings) on 16 vCPUs (AMD EPYC), summing to 30 min.", "r²SCAN relaxation, 3 runs (spin-polarised): from 35 s (12 atoms, 240 k-points, 5 steps) to 1.8 min (24 atoms, 120 k-points, 8 steps) on 16 vCPUs (AMD EPYC), summing to 3.8 min.", "r²SCAN single point (12 atoms, 288 k-points, spin-polarised, light settings): 83 s on 16 vCPUs (AMD EPYC).", "r²SCAN single point with band energies (12 atoms, 560 k-points, bands at 250 k-points, spin-polarised): 53 s on 16 vCPUs (AMD EPYC).", "r²SCAN single point with density of states (12 atoms, 128 k-points, 1,024-point k-mesh for the density of states, spin-polarised): 36 s on 16 vCPUs (AMD EPYC).", "r²SCAN+SOC single point with density of states (12 atoms, 128 k-points, 1,024-point k-mesh for the density of states): 99 s on 16 vCPUs (AMD EPYC).", "Together these used 10 vCPU-hours."]}}